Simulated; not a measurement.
{"formula": "Au5Al3", "space_group": "Cm", "property": "electric field gradients and quadrupole couplings", "method": {"name": "r²SCAN", "program": "dft", "known_error": "These runs use's own PAW data, which differ from the ground state's."}, "notes": ["The gradients are for atoms at rest. Vzz is the tensor's principal value of largest size. A coupling is the size of eQVzz/h, for the isotope's tabulated quadrupole moment Q (Stone, IAEA, INDC(NDS)-0833, 2021). A site's number counts its element's sites in the structure's order.", "Spin–orbit coupling is left out, which can move the gradients at and beside Au. In our tests it moved some heavy elements' by next to nothing, and Bi's in Bi₂Se₃ by over half."], "caution": "Some of these results are doubtful; see the notes after them.", "structure": {"cell": {"a": 6.661, "b": 12.664, "c": 7.048, "beta": 108.56}, "sites": [["Au", "2a", 0.0586, 0, 0.0205], ["Au", "2a", 0.5, 0, 0], ["Au", "4b", 0.1104, 0.1106, 0.39], ["Au", "4b", 0.1331, 0.3887, 0.6766], ["Au", "4b", 0.2279, 0.1767, 0.8193], ["Au", "4b", 0.5014, 0.1844, 0.2392], ["Al", "2a", -0.0159, 0, 0.6493], ["Al", "2a", 0.4353, 0, 0.3536], ["Al", "4b", 0.2855, 0.3506, 0.0583], ["Al", "4b", 0.3701, 0.2724, 0.5378]], "relaxed_in": "r²SCAN", "starting_structure": "a calculated one from the Alexandria database"}, "values": {"sites": {"Au1": {"Vzz_1e21_V_per_m2": -18.2, "asymmetry": 0.19, "Vzz_axis": "at 16° to its shortest bond (to Al)", "isotope": "197Au", "quadrupole_coupling_size_MHz": 240, "highest_NQR_line_MHz": 121}, "Au2": {"Vzz_1e21_V_per_m2": -12.2, "asymmetry": 0.7, "Vzz_axis": "along b", "isotope": "197Au", "quadrupole_coupling_size_MHz": 162, "highest_NQR_line_MHz": 87.1}, "Au3": {"Vzz_1e21_V_per_m2": 14.2, "asymmetry": 0.92, "Vzz_axis": "at 70° to its shortest bond (to Al)", "isotope": "197Au", "quadrupole_coupling_size_MHz": 188, "highest_NQR_line_MHz": 106}, "Au4": {"Vzz_1e21_V_per_m2": -16.6, "asymmetry": 0.58, "Vzz_axis": "towards a neighbouring Au", "isotope": "197Au", "quadrupole_coupling_size_MHz": 219, "highest_NQR_line_MHz": 116}, "Au5": {"Vzz_1e21_V_per_m2": 17.4, "asymmetry": 0.56, "Vzz_axis": "at 59° to its shortest bond (to Al)", "isotope": "197Au", "quadrupole_coupling_size_MHz": 230, "highest_NQR_line_MHz": 121}, "Au6": {"Vzz_1e21_V_per_m2": 16.7, "asymmetry": 0.82, "Vzz_axis": "at 73° to its shortest bond (to Al)", "isotope": "197Au", "quadrupole_coupling_size_MHz": 222, "highest_NQR_line_MHz": 123}, "Al1": {"Vzz_1e21_V_per_m2": -2.28, "asymmetry": 0.9, "isotope": "27Al", "quadrupole_coupling_size_MHz": 8.09, "highest_NQR_line_MHz": 2.17}, "Al2": {"Vzz_1e21_V_per_m2": -2.03, "asymmetry": 0.49, "isotope": "27Al", "quadrupole_coupling_size_MHz": 7.18, "highest_NQR_line_MHz": 2.07}, "Al3": {"Vzz_1e21_V_per_m2": -1.43, "asymmetry": 0.75, "isotope": "27Al", "quadrupole_coupling_size_MHz": 5.05, "highest_NQR_line_MHz": 1.39}, "Al4": {"Vzz_1e21_V_per_m2": -0.67, "asymmetry": 0.92, "isotope": "27Al", "quadrupole_coupling_size_MHz": 2.37, "highest_NQR_line_MHz": 0.636}}}, "ground_state": {"method": "r²SCAN", "program": "dft", "energy_above_hull_meV_per_atom": 54, "magnetic_order": "none"}, "notes_on_the_results": {"notes": ["By Löwdin's projections in the DFT code, Au1's d orbitals hold 9.65 electrons, and dxy + dx²−y² − (dxz + dyz)/2 − dz² is +0.04, with z along the axis of Vzz; Au5's d orbitals hold 9.67 electrons, and dxy + dx²−y² − (dxz + dyz)/2 − dz² is −0.05, with z along the axis of Vzz; Au6's d orbitals hold 9.62 electrons, and dxy + dx²−y² − (dxz + dyz)/2 − dz² is −0.02, with z along the axis of Vzz. These counts move charge from anions to cations, so they compare only between sites with like neighbours, and to about 0.03 electron. A positive imbalance makes Vzz more positive, but uneven p orbitals, which aren't counted, often outweigh it.", "The gradient at Au1, Au2, Au3, Au4, Au5 and Au6 is less sure than the known error says. Those of linear gold(I) were 11 to 38% too small, and those of square-planar gold(III) up to 1.9 mm/s off, most of all where the measured one is near zero.", "At Al1, Al2, Al3 and Al4, a coarser mesh of k-points may change the gradient by up to a quarter, or by 0.04 × 10²¹ V/m² where it is small.", "Where the asymmetry is near 1, Vzz's sign and axis say little.", "The remaining notes are on the crystal's structure and ground state.", "The crystal's relaxation moved far from the starting structure.", "Another structure of this formula, one from Alexandria in space group P4/mmm, lies 7 meV per atom below the crystal."]}, "run_times": {"this_property": ["r²SCAN single point with electric field gradients (16 atoms, 768 k-points): 1.9 min on 16 vCPUs (Intel Xeon).", "r²SCAN single point with electric field gradients on a coarser k-mesh as a check (16 atoms, 320 k-points): 3.8 min on 4 vCPUs (Intel Xeon).", "r²SCAN single point (16 atoms, 320 k-points): 56 s on 16 vCPUs (Intel Xeon).", "Together these used 60 vCPU-minutes."]}}